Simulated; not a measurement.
{"formula": "MgInGa4", "space_group": "F-43m", "property": "Bader charges", "method": {"name": "r²SCAN, with Bader's analysis of the density", "program": "our DFT code", "known_error": "In our tests on over 100 crystals, our DFT code's and VASP's mean charges of an element differed by 0.01 e in the median, and by about 0.3 e at most, in perchlorates, where our DFT code's match a calculation with all the electrons."}, "notes": ["A Bader charge is not an oxidation state: in a salt it's usually smaller, and in an alloy it also counts how the atoms share the space.", "Our own script averages the atoms' charges, and gives any maximum of the density on a bond between two like atoms of a non-metal or metalloid to those atoms.", "Electrons between the atoms, as in an electride, count as an atom's unless the density has a maximum there."], "structure": {"cell": {"a": 7.793}, "sites": [["Mg", "4a", 0, 0, 0], ["In", "4c", 0.25, 0.25, 0.25], ["Ga", "16e", 0.6252, 0.6252, 0.6252]], "relaxed_in": "r²SCAN", "starting_structure": "a calculated one from the Alexandria database"}, "values": {"mean_charges_e": {"Mg": 1.51, "In": 0.02, "Ga": -0.38}, "mean_basin_volumes_Å3": {"Mg": 8.1, "In": 25.3, "Ga": 21.2}}, "ground_state": {"method": "r²SCAN", "program": "our DFT code", "energy_above_hull_meV_per_atom": 144, "magnetic_order": "none"}, "run_times": {"this_property": ["Our DFT code, r²SCAN single point with Bader charges (6 atoms, 9×9×9 k-mesh): 17 s on 4 vCPUs (Intel Xeon)."]}}